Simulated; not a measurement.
{"formula": "NaGeSbO5", "space_group": "C2/c", "property": "Bader charges", "method": {"name": "r²SCAN, with Bader's analysis of the density", "program": "our DFT code", "known_error": "In our tests on over 100 crystals, our DFT code's and VASP's mean charges of an element differed by 0.01 e in the median, and by about 0.3 e at most, in perchlorates, where our DFT code's match a calculation with all the electrons."}, "notes": ["A Bader charge is not an oxidation state: in a salt it's usually smaller, and in an alloy it also counts how the atoms share the space.", "Our own script averages the atoms' charges, and gives any maximum of the density on a bond between two like atoms of a non-metal or metalloid to those atoms.", "The values leave out spin–orbit coupling.", "The remaining notes are on the crystal's structure and ground state.", "The gap in r²SCAN is typically 20 to 30% too narrow, by our tests."], "caution": "The crystal's structure or ground state is in some doubt; see the notes after the results.", "structure": {"cell": {"a": 6.742, "b": 8.904, "c": 7.248, "beta": 114.75}, "sites": [["Na", "4e", 0, 0.3331, 0.25], ["Ge", "4e", 0, 0.686, 0.25], ["Sb", "4a", 0, 0, 0], ["O", "4e", 0, 0.0785, 0.25], ["O", "8f", 0.1097, 0.2023, 0.6161], ["O", "8f", 0.192, 0.4368, 0.9213]], "relaxed_in": "r²SCAN", "starting_structure": "a measured one from the Crystallography Open Database"}, "values": {"mean_charges_e": {"Na": 0.9, "Ge": 2.5, "Sb": 3.16, "O": -1.31}, "mean_basin_volumes_Å3": {"Na": 8.4, "Ge": 7.7, "Sb": 8.7, "O": 14.8}}, "ground_state": {"method": "r²SCAN", "program": "our DFT code", "energy_above_hull_meV_per_atom": 0, "magnetic_order": "none"}, "notes_on_the_results": {"notes": ["The remaining notes are on the crystal's structure and ground state.", "Learned potentials relaxed some other structures of this formula and put them higher, and DFT didn't calculate them, so one may still be lower."]}, "run_times": {"this_property": ["Our DFT code, r²SCAN single point with Bader charges (16 atoms, 245 k-points): 10 s on 16 vCPUs (AMD EPYC)."]}}